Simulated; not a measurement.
{"formula": "SrNbO3", "space_group": "R-3c", "property": "plasma frequency and Fermi velocity", "method": {"name": "r²SCAN", "program": "The DFT code and BoltzTraP2 26.3.1", "known_error": "In our tests on 28 metals, its plasma frequencies missed the measured ones by 13% in the median and were mostly too high, most of all in the magnets Fe and FeSn, at 1.7 and 2.6 times the measured."}, "notes": ["BoltzTraP2 interpolated the bands from 1156 irreducible k-points. The sums over the Fermi surface are at 300 K, without spin–orbit coupling. The plasma frequency is Drude's, unscreened. All electrons are taken to have one mean free path λ, which isn't calculated. Correlations that make electrons heavier are left out."], "values": {"plasma_frequency_eV": 4.69, "rms_fermi_velocity_1e5_m_per_s": 6.62, "resistivity_times_mean_free_path_1e-16_ohm_m2": 14.7, "lowest_plasma_frequency_eV": 4.68, "highest_plasma_frequency_eV": 4.72, "resistivity_times_mean_free_path_along_best_axis_1e-16_ohm_m2": 14.5, "resistivity_times_mean_free_path_along_worst_axis_1e-16_ohm_m2": 14.8}, "structure": {"cell": {"a": 5.71, "c": 13.917}, "sites": [["Sr", "6a", 0, 0, 0.25], ["Nb", "6b", 0, 0, 0], ["O", "18e", 0.4659, 0, 0.25]], "relaxed_in": "r²SCAN", "starting_structure": "a calculated one from the Open Quantum Materials Database"}, "ground_state": {"method": "r²SCAN", "program": "dft", "energy_above_hull_meV_per_atom": 2, "magnetic_order": "none"}, "notes_on_the_results": {"notes": ["The plasma frequency is 4.68 eV in the ab plane and 4.72 along c, with a root mean square of 4.69. On their own k-mesh, these sums have 0.25 states per eV and atom at the Fermi level.", "The resistivity times λ is 14.8 × 10⁻¹⁶ Ω m² in the ab plane and 14.5 along c, with a harmonic mean of 14.7."]}, "run_times": {"this_property": ["r²SCAN single point with band energies (10 atoms, 7×7×7 k-mesh, bands at 65 k-points): 11 s on 4 vCPUs (AMD EPYC).", "r²SCAN single point with band energies, 6 runs (10 atoms, 7×7×7 k-mesh): from 8 s (bands at 189 k-points) to 12 s (bands at 1,156 k-points) on 16 vCPUs (AMD EPYC), summing to 56 s.", "BoltzTraP2, band interpolation and Boltzmann transport, 4 runs (10 atoms, 3 bands): from 6 s (65 irreducible k-points) to 14 s (1,156 irreducible k-points) on 4 vCPUs (AMD EPYC), summing to 33 s.", "Together these used 18 vCPU-minutes."]}}